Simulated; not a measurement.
{"material": "Hf0.5Zr0.5O2 with Al on 6.25% of the cation sites, compensating vacancies on 1.56% of the O sites and uncompensated vacancies on 1.56% of the O sites, stress-free", "series": ["Hf0.5Zr0.5O2 with 2 Al on cation sites, 1 anion vacancy and n uncompensated anion vacancies, in a cell of 32 formula units, stress-free: the number n changes", "Fluorite oxides with 2 Al on cation sites, 1 anion vacancy and 1 uncompensated anion vacancy, in a cell of 32 formula units, stress-free: the host changes", "Hf0.5Zr0.5O2 with 2 X on cation sites, 1 anion vacancy and 1 uncompensated anion vacancy, in a cell of 32 formula units, stress-free: the element X changes"], "method": "Plane-wave PAW DFT in our DFT code, with static nuclei, in a neutral periodic cell of 32 formula units, Hf15Zr15Al2O62. Structures were searched with the learned potential PET-MAD, which also proposed the steps, and relaxed on r²SCAN+rVV10's forces at the k-point (¼, ¼, ¼). Values in r²SCAN, PBEsol and LDA are each relaxed again in that functional, on its own lattice, and HSE06's are single points on the r²SCAN+rVV10 structures. Energies, gaps and charges are taken on four k-points that include Γ, after a search for lower electronic states, which also tries spin in the main method, and in the others if the gap is narrow. A gap is between the last filled and the first empty level there, a defect's included. The smooth cutoff is centred at 570 eV, or 510 eV in HSE06. The cell's edges are free and its angles held, but for the monoclinic phase's own. The polar phase's long axis is a, its polar and spacer layers alternate along b, and its polar axis is c. Space groups are those of the pure oxides. Each phase was tested for a plateau by relaxing its atoms further, towards 0.001 eV/Å, and then its cell if they moved, and any fall of over 0.5 meV per formula unit was kept. The cations are in one fixed quasi-random arrangement. Coordinations are Hoppe's effective ones, with their weighted bond lengths. PET-MAD tried each compensating vacancy or guest anion on each site in turn, separately in each stress-free phase. Uncompensated vacancies were put in one at a time, and r²SCAN+rVV10 tried each on every distinct site of each stress-free phase. The search for the tetragonal phase leans against forms in which Hf and Zr lose their eighth bond, and of two searches for a sevenfold phase, one that keeps it whole is preferred to one that half collapses. Two cells' levels are lined up by the mean electrostatic potential at their O atoms. There is no vibrational, surface or interface energy.", "known_errors": ["The checks against measurements give mean differences, for r²SCAN+rVV10 unless another method is named. Our marks were set beforehand. A value's is in brackets, and changes between compositions or stresses have to be within 50% of their size, with 80% going the right way.", "The polar phase's lattice constants, against measured ones of HfO2 with Ce, Y or Zr and of ZrO2: 0.6% off on 16 values (mark 1%). This met our marks.", "The HSE06 gap, against a film of Hf0.5Zr0.5O2: 6% too high on 1 value (mark 10%). This met our marks.", "The tetragonal phase's energy over the monoclinic's at 0 K, against the heats of that change in hot HfO2 and ZrO2: 28% too high on 2 values (mark 30%); the change is 98% off. This missed our marks.", "Whether the dopants with which one lab found a high remanent polarisation (Y, La, Sr, Ba, Nd, Sm and Er) favour polar over monoclinic HfO2, at 6.25%, more than those with a low one (Al, Ga, In, Mg, Co and Ni): 42 of 42 pairs go the right way. This met our marks. The order within either group wasn't tested.", "Which way HfO2's phases move with more Y, Sr, Ba, Mg or Ce, against experiment: 5 of 6 go the right way. This met our marks. The wrong one is Mg's.", "Other dopants weren't checked, nor the effects of vacancies or strain.", "VASP's r²SCAN+rVV10 differs by 6% on 23 energies (of 36 meV per formula unit on average).", "In undoped crystals, on 33 energies (of 47 meV per formula unit on average), the differences from the RPA are 6% for r²SCAN+rVV10, 33% for r²SCAN, 13% for PBEsol, 35% for LDA and 50% for HSE06.", "A doped cell's stress-free phases are searched twice, the second time harder. So a lower form may remain.", "Another quasi-random arrangement of the dopants changed 84 energies between phases by 24% on average, and 28 meV per formula unit at most."], "energy_over_the_polar_phase_meV_per_formula_unit": {"monoclinic (P2₁/c)": {"r²SCAN+rVV10": -13.5, "r²SCAN": -30.3, "PBEsol": -30.3, "LDA": -16.8, "HSE06": -40.6, "methods_agree_on_the_sign": "yes"}, "antipolar orthorhombic (Pbca)": {"r²SCAN+rVV10": 7.3, "r²SCAN": 10.7, "PBEsol": 7.1, "LDA": 6.8, "HSE06": 15.0, "methods_agree_on_the_sign": "yes"}, "tetragonal (P4₂/nmc)": {"r²SCAN+rVV10": 22.2, "r²SCAN": 22.3, "PBEsol": 23.4, "LDA": 13.7, "HSE06": 24.2, "methods_agree_on_the_sign": "yes"}}, "lowest_of_these": {"r²SCAN+rVV10": "monoclinic", "r²SCAN": "monoclinic", "PBEsol": "monoclinic", "LDA": "monoclinic", "HSE06": "monoclinic"}, "changes": {"from": "Hf0.5Zr0.5O2 with Al on 6.25% of the cation sites and compensating vacancies on 1.56% of the O sites, stress-free", "the monoclinic (P2₁/c) phase's energy over the polar phase's, in meV per formula unit": {"r²SCAN+rVV10": 19.8, "r²SCAN": 19.7, "PBEsol": 20.3, "LDA": 20.6, "HSE06": 21.7, "methods_agree_on_the_sign": "yes"}, "the antipolar orthorhombic (Pbca) phase's energy over the polar phase's, in meV per formula unit": {"r²SCAN+rVV10": 7.6, "r²SCAN": 6.4, "PBEsol": 6.5, "LDA": 8.4, "HSE06": 7.0, "methods_agree_on_the_sign": "yes"}, "the tetragonal (P4₂/nmc) phase's energy over the polar phase's, in meV per formula unit": {"r²SCAN+rVV10": 8.4, "r²SCAN": 8.4, "PBEsol": 8.3, "LDA": 8.2, "HSE06": 7.6, "methods_agree_on_the_sign": "yes", "note": "The other case's record lists a doubt on this."}, "the polar phase's gap, in eV": {"r²SCAN+rVV10": -2.5, "r²SCAN": -2.5, "PBEsol": -2.37, "LDA": -2.43, "HSE06": -3.03, "methods_agree_on_the_sign": "yes"}, "the polar phase's last filled and first empty levels, in eV": {"HSE06": [2.93, -0.1]}}, "phases": {"polar orthorhombic (Pca2₁)": {"search": "The last vacancy had 63 distinct sites, and r²SCAN+rVV10 refined 6.", "r²SCAN+rVV10": {"a_b_c_A": [5.231, 5.013, 5.04], "volume_per_cation_site_A3": 33.03, "by_element": {"Al": {"coordination": 5.0, "bond_A": 1.9, "bader_charge_e": 2.59}, "Hf": {"coordination": 6.5, "bond_A": 2.128, "bader_charge_e": 2.69}, "Zr": {"coordination": 6.5, "bond_A": 2.135, "bader_charge_e": 2.64}, "O": {"coordination": 3.3, "bond_A": 2.113, "bader_charge_e": -1.37}}, "mean_anion_shifts_from_fluorite_A": {"tetragonal_along_a": 0.355, "polar_along_c": 0.254, "antipolar_along_c": 0.257}, "rms_shift_from_the_pure_phase_A": 0.14}, "r²SCAN": {"a_b_c_A": [5.249, 5.024, 5.054]}, "PBEsol": {"a_b_c_A": [5.221, 5.008, 5.032]}, "LDA": {"a_b_c_A": [5.172, 4.971, 4.991]}, "gap_eV": {"r²SCAN+rVV10": 1.55, "r²SCAN": 1.57, "PBEsol": 1.23, "LDA": 1.18, "HSE06": 2.14}, "lowest_sites_found": [{"what": "anion vacancy", "bonded_sites": ["Al", "Zr", "Zr"], "nearest_dopant_A": 2.1, "nearest_vacancy_A": 4.2}, {"what": "anion vacancy", "bonded_sites": ["Al", "Hf", "Hf", "Zr"], "nearest_dopant_A": 2.2, "nearest_vacancy_A": 4.2}]}, "monoclinic (P2₁/c)": {"search": "The last vacancy had 63 distinct sites, and r²SCAN+rVV10 refined 6.", "r²SCAN+rVV10": {"a_b_c_A": [5.268, 5.099, 5.164], "angles_deg": [90.0, 90.0, 99.1], "volume_per_cation_site_A3": 34.24, "by_element": {"Al": {"coordination": 5.2, "bond_A": 1.923, "bader_charge_e": 2.59}, "Hf": {"coordination": 6.6, "bond_A": 2.122, "bader_charge_e": 2.72}, "Zr": {"coordination": 6.4, "bond_A": 2.13, "bader_charge_e": 2.6}, "O": {"coordination": 3.3, "bond_A": 2.113, "bader_charge_e": -1.37}}}, "r²SCAN": {"a_b_c_A": [5.303, 5.122, 5.163], "angles_deg": [90.0, 90.0, 99.4]}, "PBEsol": {"a_b_c_A": [5.268, 5.098, 5.157], "angles_deg": [90.0, 90.0, 99.5]}, "LDA": {"a_b_c_A": [5.207, 5.049, 5.123], "angles_deg": [90.0, 90.0, 99.3]}, "gap_eV": {"r²SCAN+rVV10": 1.33, "r²SCAN": 1.32, "PBEsol": 0.93, "LDA": 0.9, "HSE06": 1.97}, "last_filled_and_first_empty_levels'_shifts_from_the_polar_phase_eV": {"HSE06": [0.49, 0.32]}, "lowest_sites_found": [{"what": "anion vacancy", "bonded_sites": ["Al", "Zr", "Zr", "Zr"], "nearest_dopant_A": 2.2, "nearest_vacancy_A": 2.9}, {"what": "anion vacancy", "bonded_sites": ["Al", "Hf", "Zr"], "nearest_dopant_A": 2.1, "nearest_vacancy_A": 2.9}]}, "antipolar orthorhombic (Pbca)": {"search": "The last vacancy had 63 distinct sites, and r²SCAN+rVV10 refined 6.", "r²SCAN+rVV10": {"a_b_c_A": [5.208, 4.995, 5.048], "volume_per_cation_site_A3": 32.82, "by_element": {"Al": {"coordination": 4.9, "bond_A": 1.907, "bader_charge_e": 2.59}, "Hf": {"coordination": 6.8, "bond_A": 2.131, "bader_charge_e": 2.73}, "Zr": {"coordination": 6.4, "bond_A": 2.137, "bader_charge_e": 2.6}, "O": {"coordination": 3.3, "bond_A": 2.115, "bader_charge_e": -1.37}}}, "r²SCAN": {"a_b_c_A": [5.217, 5.01, 5.063]}, "PBEsol": {"a_b_c_A": [5.203, 4.989, 5.04]}, "LDA": {"a_b_c_A": [5.162, 4.95, 4.997]}, "gap_eV": {"r²SCAN+rVV10": 1.66, "r²SCAN": 1.67, "PBEsol": 1.32, "LDA": 1.26, "HSE06": 2.33}, "last_filled_and_first_empty_levels'_shifts_from_the_polar_phase_eV": {"HSE06": [0.05, 0.23]}, "lowest_sites_found": [{"what": "anion vacancy", "bonded_sites": ["Zr", "Zr", "Zr", "Zr"], "nearest_dopant_A": 4.0, "nearest_vacancy_A": 3.3}, {"what": "anion vacancy", "bonded_sites": ["Al", "Zr", "Zr"], "nearest_dopant_A": 2.1, "nearest_vacancy_A": 3.3}]}, "tetragonal (P4₂/nmc)": {"search": "The last vacancy had 63 distinct sites, and r²SCAN+rVV10 refined 6.", "r²SCAN+rVV10": {"a_b_c_A": [5.171, 5.046, 5.043], "volume_per_cation_site_A3": 32.9, "by_element": {"Al": {"coordination": 4.0, "bond_A": 1.822, "bader_charge_e": 2.58}, "Hf": {"coordination": 6.4, "bond_A": 2.123, "bader_charge_e": 2.73}, "Zr": {"coordination": 6.4, "bond_A": 2.148, "bader_charge_e": 2.62}, "O": {"coordination": 3.1, "bond_A": 2.105, "bader_charge_e": -1.38}}, "rms_shift_from_the_pure_phase_A": 0.18, "share_of_Hf_and_Zr_with_eight_bonds_of_those_that_vacancies_allow": 0.93}, "r²SCAN": {"a_b_c_A": [5.197, 5.06, 5.061]}, "PBEsol": {"a_b_c_A": [5.148, 5.039, 5.037]}, "LDA": {"a_b_c_A": [5.084, 4.999, 4.997]}, "gap_eV": {"r²SCAN+rVV10": 1.54, "r²SCAN": 1.54, "PBEsol": 1.16, "LDA": 1.04, "HSE06": 2.22}, "last_filled_and_first_empty_levels'_shifts_from_the_polar_phase_eV": {"HSE06": [0.46, 0.54]}, "lowest_sites_found": [{"what": "anion vacancy", "bonded_sites": ["Al", "Zr", "Zr", "Zr"], "nearest_dopant_A": 2.4, "nearest_vacancy_A": 5.7}, {"what": "anion vacancy", "bonded_sites": ["Al", "Hf", "Hf", "Hf"], "nearest_dopant_A": 2.4, "nearest_vacancy_A": 5.7}]}, "non-polar orthorhombic (Pbcn)": {"not_found": "The Pbcn phase wasn't found with fewer vacancies, so there was no cell to put these in."}}, "r²SCAN+rVV10_structure_of_the_polar_phase": {"cell_A": [[10.461, 0.0, 0.0], [0.0, 10.025, 0.0], [0.0, 0.0, 10.079]], "fractional_positions": {"Al": "0.9975 0.0032 0.0081; 0.2180 0.4954 0.2666", "Hf": "0.0154 0.0067 0.5025; 0.9858 0.2330 0.7600; 0.0139 0.5058 0.4998; 0.9942 0.7469 0.2488; 0.2647 0.2430 0.5005; 0.2650 0.7325 0.4844; 0.4829 0.2506 0.2519; 0.4817 0.2469 0.7518; 0.5191 0.5155 0.9982; 0.5160 0.5081 0.4941; 0.4895 0.7389 0.2435; 0.7319 0.0098 0.7489; 0.7644 0.2429 0.9980; 0.7671 0.2406 0.5011; 0.7720 0.7479 0.9989", "Zr": "0.9862 0.2386 0.2479; 0.0231 0.5078 0.0053; 0.9841 0.7438 0.7501; 0.2339 0.0090 0.2465; 0.2418 0.0086 0.7461; 0.2649 0.2515 0.0136; 0.2306 0.5089 0.7449; 0.2767 0.7310 0.0125; 0.5111 0.0124 0.9983; 0.5140 0.0076 0.4958; 0.4798 0.7417 0.7424; 0.7348 0.0111 0.2456; 0.7397 0.5087 0.2494; 0.7354 0.5096 0.7481; 0.7652 0.7420 0.4966", "O": "0.1361 0.1484 0.1336; 0.1153 0.1399 0.3816; 0.1366 0.1461 0.6332; 0.1022 0.0906 0.8875; 0.0694 0.4077 0.1857; 0.1833 0.4083 0.4284; 0.0641 0.4061 0.6789; 0.1785 0.4000 0.9169; 0.1617 0.6193 0.1327; 0.1146 0.6357 0.3710; 0.1323 0.6440 0.6207; 0.1196 0.6498 0.8786; 0.0803 0.8983 0.1385; 0.1746 0.8981 0.4120; 0.0727 0.9069 0.6757; 0.3854 0.1131 0.1291; 0.3636 0.1063 0.3759; 0.3840 0.1061 0.6272; 0.3560 0.1183 0.8778; 0.3167 0.3608 0.1841; 0.4344 0.3369 0.4344; 0.3169 0.3421 0.6775; 0.4362 0.3447 0.9332; 0.3601 0.5973 0.3484; 0.3812 0.6046 0.6145; 0.3700 0.6010 0.8767; 0.3260 0.8412 0.1768; 0.4317 0.8353 0.4249; 0.3135 0.8398 0.6638; 0.3980 0.8637 0.9085; 0.6328 0.1498 0.1237; 0.6155 0.1473 0.3734; 0.6333 0.1452 0.6249; 0.6092 0.1452 0.8745; 0.5642 0.4193 0.1826; 0.6843 0.4100 0.4312; 0.5658 0.4125 0.6786; 0.6858 0.4146 0.9312; 0.6419 0.6462 0.1236; 0.6168 0.6434 0.3730; 0.6311 0.6451 0.6217; 0.6154 0.6518 0.8736; 0.5685 0.9098 0.1734; 0.6816 0.9105 0.4262; 0.5647 0.9096 0.6774; 0.6755 0.9090 0.9274; 0.8888 0.0988 0.1160; 0.8656 0.1044 0.3745; 0.8861 0.1045 0.6252; 0.8530 0.1136 0.8704; 0.8168 0.3377 0.1784; 0.9315 0.3391 0.4295; 0.8187 0.3373 0.6836; 0.9384 0.3370 0.9354; 0.8963 0.6135 0.1259; 0.8686 0.6072 0.3744; 0.8826 0.6056 0.6245; 0.8677 0.6101 0.8771; 0.8224 0.8421 0.1796; 0.9339 0.8430 0.4228; 0.8172 0.8430 0.6757; 0.9343 0.8561 0.9253"}}, "notes_on_the_results": {"doubts": ["Of the Hf and Zr that could have eight bonds in the tetragonal cell, fewer keep them in r²SCAN (67%) than in r²SCAN+rVV10 (93%). So that cell has distorted there, and part of the difference between the functionals is one of structure."]}, "run_times": ["one phase's search with PET-MAD, and its r²SCAN+rVV10 relaxations in our DFT code, 5 runs (95 atoms): 831 to 2,025 s each on 4 vCPUs (AMD EPYC).", "one phase's search with PET-MAD, and its r²SCAN+rVV10 relaxations in our DFT code, 5 runs (95 atoms): 923 to 1,705 s each on 8 vCPUs (AMD EPYC).", "r²SCAN+rVV10 single points in our DFT code with a vacancy on each distinct site, and relaxations with steps from PET-MAD, 4 runs (94 atoms): 1,930 to 2,628 s each on 8 vCPUs (AMD EPYC).", "tighter r²SCAN+rVV10 relaxations of the phases in our DFT code, 4 runs (94 atoms): 67 to 772 s each on 8 vCPUs (AMD EPYC, Intel Xeon).", "r²SCAN+rVV10 single points in our DFT code, with a search for lower electronic states and Bader charges (94 atoms): 1,811 s on 16 vCPUs (AMD EPYC).", "the phases, bands and saddle relaxed again in r²SCAN, in our DFT code, with steps from PET-MAD (94 atoms): 9,065 s on 8 vCPUs (AMD EPYC).", "tighter r²SCAN relaxations of the phases in our DFT code (94 atoms): 285 s on 8 vCPUs (AMD EPYC).", "r²SCAN single points in our DFT code, with a search for lower electronic states (94 atoms): 379 s on 16 vCPUs (AMD EPYC).", "the phases, bands and saddle relaxed again in PBEsol, in our DFT code, with steps from PET-MAD (94 atoms): 6,625 s on 8 vCPUs (AMD EPYC).", "tighter PBEsol relaxations of the phases in our DFT code (94 atoms): 416 s on 8 vCPUs (Intel Xeon).", "PBEsol single points in our DFT code, with a search for lower electronic states (94 atoms): 115 s on 16 vCPUs (Intel Xeon 6975P-C).", "the phases, bands and saddle relaxed again in LDA, in our DFT code, with steps from PET-MAD (94 atoms): 3,901 s on 8 vCPUs (AMD EPYC).", "tighter LDA relaxations of the phases in our DFT code (94 atoms): 318 s on 8 vCPUs (Intel Xeon).", "LDA single points in our DFT code, with a search for lower electronic states (94 atoms): 121 s on 16 vCPUs (AMD EPYC).", "HSE06 single points in our DFT code, with a search for lower electronic states (94 atoms): 221 s on one H200."]}